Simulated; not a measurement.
{"material": "amorphous Zr₅₇Al₄₃ oxide", "family": "amorphous high-κ oxides", "design": {"base": "Zr", "second": "Al", "second_percent": 43, "third": null, "third_percent": 0, "fourth": null, "fourth_percent": 0, "nitrogen": 0}, "nominal_atomic_percent": {"Al": 15.44, "O": 64.09, "Zr": 20.47}, "method": "One cell of this glass, which learned potentials quenched from the melt and DFT then relaxed. One cell's values scatter about the glass's. Springs kept the hot anions from pairing. So fast a quench leaves more disorder than a real glass has, and the composition may really crystallise or unmix. VASP then calculated the cells in r²SCAN+rVV10 at one k-point, without spin. A cell counts as relaxed if no force is over 0.15 eV/Å. A learned potential proposes how the ions follow a strain or a field, and directions in which it slides are pinned. That can leave one cell's modulus a fifth too high. The moduli are Voigt's averages, an upper bound. Neighbours are counted within 1.32 times the cation's usual distance to its three nearest anions, and their means are over the cations. The mean bond length averages each kind of bond's median. The formation energy is from the elements' crystals and molecules, whose runs had their own cutoff and k-meshes, with no correction. The electrons' responses are plain r²SCAN's. The spectrum is of independent electrons on a finer mesh, with the empty bands raised by HSE06's shift. Tauc's line is fitted where α is 30,000 to 200,000 per cm, and no gap is given where it ends well below the cells' lowest transitions. The index is at 633 nm, from ε∞ in a finite field, with that spectrum's dispersion.", "check_against_measurements": {"summary": "Against measurements on dense films and bulk glasses of oxides and oxynitrides, this method's mean error, and its root-mean-square error in a change, were: density 1% low and 5% (45 cases); Young's modulus 18% low and 21% (29 cases); index 1% high and 3% (34 cases); dielectric constant κ 3% low and 37% (76 cases); Tauc gap 13% low and 23% (31 cases, and 1 with no value). Over amorphous materials of all sorts, they were 1% high and 2% for 50 bond lengths, and 1% high and 13% for 53 coordination numbers. No formation energy or thermal conductivity was compared.", "properties": {"density": {"bar": "met", "least_change_taken_as_resolved": "12%"}, "Young's modulus": {"bar": "missed, with an error in a change of 21% (23% among films), against a bar of 11% and 64% for predicting no change", "least_change_taken_as_resolved": "26%"}, "refractive index": {"bar": "missed, with an error in a change of 4.1% among films, against a bar of 3.5% and 19% for predicting no change", "least_change_taken_as_resolved": "7%"}, "dielectric constant κ": {"bar": "missed, with an error in a change of 37% (45% among films), against a bar of 15% and 90% for predicting no change", "least_change_taken_as_resolved": "57%"}, "Tauc gap": {"bar": "missed, with an error in a change of 23%, against a bar of 9% and 39% for predicting no change", "least_change_taken_as_resolved": "26%"}, "mean bond length": {"bar": "missed, with an error in a change of 2.7% among films, against a bar of 2% and 22% for predicting no change", "least_change_taken_as_resolved": "4%"}, "mean coordination number": {"bar": "missed, with an error in a change of 13% (15% among films), against a bar of 10% and 69% for predicting no change", "least_change_taken_as_resolved": "17%"}}}, "known_limit": "In the comparison with measurements, five of nine films with much La or Zr had a calculated κ of 1.6 to 1.8 times the measured one, though two of LaLuO₃ had a third too little. So a rise in κ that comes from adding either may not be real.", "atoms_in_the_cell": {"Al": 16, "O": 66, "Zr": 21}, "density_g_per_cm3": 4.65, "youngs_modulus_gpa": 135.202, "mean_coordination": 5.649, "mean_bond_length_angstrom": 2.004, "formation_energy_ev_per_atom": -3.489, "static_dielectric_constant": 16.174, "refractive_index": 2.002, "tauc_gap_ev": 5.328, "bulk_modulus_gpa": 116.892, "shear_modulus_gpa": 51.713, "electronic_dielectric_constant": 3.895, "hse06_gap_between_levels_at_gamma_ev": 5.028, "failures": [], "structure_from_the_learned_potential": {"cubic_cell_side_angstrom": 10.72, "positions_angstrom": {"Al": [[7.115, 1.707, 4.895], [4.709, 10.103, 5.484], [1.269, 5.101, 1.546], [2.983, 7.099, 10.335], [7.022, 4.75, 4.125], [0.917, 5.66, 8.921], [9.537, 3.709, 9.986], [9.068, 0.521, 7.209], [5.487, 7.454, 4.723], [4.665, 9.938, 8.664], [8.503, 3.565, 6.866], [4.099, 2.252, 2.094], [5.583, 4.689, 6.595], [7.683, 9.661, 4.488], [0.186, 1.979, 1.168], [8.568, 6.544, 9.545]], "O": [[10.05, 4.184, 6.344], [1.176, 3.408, 1.291], [6.663, 0.925, 0.122], [5.55, 5.627, 4.768], [5.688, 3.375, 7.938], [4.749, 3.935, 2.638], [7.848, 0.6, 3.711], [5.526, 1.193, 2.379], [4.23, 3.72, 5.887], [9.32, 5.305, 10.705], [1.886, 5.294, 7.446], [7.22, 3.018, 3.658], [0.313, 0.817, 2.436], [7.218, 7.828, 5.193], [8.965, 7.896, 1.543], [3.437, 10.128, 4.234], [10.58, 5.501, 2.463], [8.691, 0.003, 1.234], [1.294, 1.404, 10.602], [0.406, 3.885, 9.138], [8.642, 5.475, 3.935], [1.2, 9.185, 3.101], [1.574, 10.076, 8.93], [2.914, 2.506, 3.417], [2.358, 1.703, 5.923], [1.433, 4.199, 4.907], [4.616, 7.823, 3.159], [9.282, 9.095, 3.93], [0.933, 7.039, 4.268], [4.436, 6.065, 10.465], [10.148, 6.578, 8.664], [5.529, 1.098, 5.558], [3.967, 3.032, 0.437], [9.344, 2.562, 0.629], [2.685, 2.579, 8.264], [3.142, 0.46, 1.884], [2.839, 8.216, 1.02], [5.938, 9.668, 4.123], [8.209, 1.908, 6.318], [2.61, 5.681, 2.508], [3.983, 10.362, 10.221], [3.197, 6.472, 5.029], [8.42, 3.485, 8.642], [7.506, 6.593, 8.034], [7.229, 4.373, 5.989], [6.273, 9.046, 8.848], [6.227, 9.181, 1.087], [4.696, 8.367, 6.058], [0.348, 9.202, 0.28], [6.796, 3.372, 0.359], [1.771, 8.649, 6.522], [8.786, 8.417, 9.502], [6.779, 5.486, 2.389], [9.795, 7.147, 5.955], [10.116, 9.57, 7.33], [3.963, 8.115, 8.833], [3.756, 10.537, 7.111], [7.036, 6.348, 10.557], [0.019, 1.511, 7.317], [1.839, 5.487, 10.598], [4.86, 6.016, 7.513], [1.743, 7.308, 9.028], [0.647, 10.697, 5.174], [8.255, 0.594, 8.826], [5.444, 0.91, 8.458], [7.99, 10.053, 6.22]], "Zr": [[2.26, 3.129, 10.157], [6.841, 2.133, 9.241], [3.461, 4.516, 4.185], [3.09, 7.135, 6.982], [0.215, 8.706, 5.117], [1.555, 0.078, 7.035], [7.492, 1.659, 1.871], [5.561, 4.781, 0.955], [10.07, 9.527, 2.079], [1.19, 3.314, 6.811], [1.981, 0.726, 3.776], [0.115, 8.612, 9.052], [8.276, 8.063, 6.866], [7.52, 9.844, 10.404], [5.724, 7.028, 9.075], [8.672, 6.031, 1.831], [2.234, 10.257, 0.23], [4.35, 1.976, 7.066], [4.918, 9.876, 2.334], [2.623, 7.603, 3.146], [10.473, 5.487, 4.719]]}}, "structure_relaxed_by_dft": {"cubic_cell_side_angstrom": 10.672, "positions_angstrom": {"Al": [[7.101, 1.671, 4.871], [4.689, 10.06, 5.444], [1.228, 5.166, 1.529], [3.008, 7.1, 10.301], [7.009, 4.716, 4.082], [0.962, 5.626, 8.883], [9.513, 3.699, 9.959], [9.052, 0.527, 7.176], [5.427, 7.375, 4.728], [4.696, 9.882, 8.627], [8.464, 3.566, 6.857], [4.073, 2.208, 2.091], [5.566, 4.656, 6.562], [7.628, 9.57, 4.451], [0.154, 1.987, 1.203], [8.552, 6.452, 9.45]], "O": [[10.006, 4.195, 6.341], [1.063, 3.47, 1.303], [6.657, 0.828, 0.114], [5.527, 5.561, 4.742], [5.696, 3.343, 7.898], [4.755, 3.873, 2.655], [7.841, 0.562, 3.69], [5.494, 1.149, 2.349], [4.185, 3.7, 5.884], [9.296, 5.291, 0.008], [1.912, 5.26, 7.409], [7.202, 2.981, 3.636], [0.289, 0.812, 2.455], [7.144, 7.79, 5.195], [8.729, 8.053, 1.321], [3.39, 10.042, 4.219], [10.557, 5.851, 2.366], [8.698, 0.047, 1.222], [1.274, 1.417, 10.606], [0.421, 3.868, 9.096], [8.636, 5.421, 3.836], [1.164, 9.135, 3.119], [1.54, 10.063, 8.907], [2.867, 2.504, 3.386], [2.349, 1.693, 5.864], [1.401, 4.197, 4.865], [4.597, 7.761, 3.154], [9.204, 8.943, 3.86], [0.972, 7.02, 4.402], [4.436, 6.046, 10.435], [10.143, 6.505, 8.621], [5.502, 1.092, 5.514], [3.928, 3.027, 0.459], [9.274, 2.549, 0.623], [2.659, 2.512, 8.241], [3.108, 0.463, 1.884], [2.864, 8.22, 1.041], [5.893, 9.631, 4.071], [8.175, 1.909, 6.305], [2.601, 5.658, 2.507], [3.974, 10.344, 10.165], [3.235, 6.457, 5.016], [8.39, 3.486, 8.626], [7.466, 6.477, 7.975], [7.212, 4.355, 5.943], [6.304, 8.974, 8.757], [6.123, 9.055, 1.013], [4.673, 8.343, 6.053], [0.353, 9.097, 0.275], [6.737, 3.304, 0.368], [1.751, 8.637, 6.53], [8.743, 8.33, 9.308], [6.741, 5.484, 2.371], [9.683, 7.133, 5.968], [10.074, 9.541, 7.272], [3.971, 8.091, 8.829], [3.743, 10.493, 7.087], [7.044, 6.31, 10.509], [0.02, 1.528, 7.281], [1.863, 5.475, 10.543], [4.831, 5.98, 7.479], [1.774, 7.282, 8.978], [0.591, 0.002, 5.161], [8.283, 0.552, 8.805], [5.475, 0.869, 8.392], [7.958, 10.031, 6.162]], "Zr": [[2.229, 3.122, 10.127], [6.864, 2.058, 9.206], [3.445, 4.475, 4.154], [3.08, 7.119, 6.968], [0.165, 8.685, 5.142], [1.556, 0.101, 7.017], [7.456, 1.645, 1.853], [5.524, 4.73, 0.958], [10.034, 9.487, 2.069], [1.197, 3.304, 6.761], [1.954, 0.722, 3.782], [0.128, 8.549, 8.982], [8.177, 8.078, 6.911], [7.57, 9.684, 10.448], [5.722, 6.973, 9.036], [8.584, 6.151, 1.772], [2.224, 10.214, 0.217], [4.347, 1.962, 7.046], [4.855, 9.788, 2.284], [2.601, 7.57, 3.195], [10.399, 5.505, 4.744]]}}, "run_times": ["melt and quench on the learned potential PET-MAD-S 1.6 (with VASP's single points, to correct its pressure), 6 runs (103 atoms): 2,852 to 9,627 s each on 4 vCPUs (AMD EPYC, Intel Xeon).", "r²SCAN+rVV10 relaxation in VASP, 6 runs (103 atoms): 255 to 843 s each on 16 vCPUs (AMD EPYC, Intel Xeon).", "r²SCAN response to a field in VASP, 4 runs (103 atoms): 920 to 2,273 s each on 16 vCPUs (AMD EPYC, Intel Xeon).", "r²SCAN+rVV10 force constants in VASP, 4 runs (103 atoms): 579 to 1,008 s each on 16 vCPUs (AMD EPYC).", "r²SCAN+rVV10 elastic constants in VASP, 6 runs (103 atoms): 752 to 1,471 s each on 16 vCPUs (AMD EPYC, Intel Xeon).", "HSE06 levels in VASP, 4 runs (103 atoms): 160 to 267 s each on 16 vCPUs (AMD EPYC, Intel Xeon).", "r²SCAN optical spectrum in VASP, 4 runs (103 atoms): 547 to 759 s each on 16 vCPUs (AMD EPYC, Intel Xeon)."]}